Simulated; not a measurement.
{"formula": "Mg2HfPd2", "space_group": "Cmmm", "property": "orbital make-up of the electronic states", "method": {"name": "r²SCAN, with Löwdin's projections of the states", "program": "our DFT code", "known_error": "In our tests on 61 crystals, our DFT code and VASP agreed within 0.05 eV on a centre and 1 point on a share nine times in ten, but another choice of orbitals often changes a share by 10 to 60% of itself, and typically moves a centre by 0.1 eV, or by 0.3 for an early metal's d and 0.7 for a metal's p."}, "notes": ["Our DFT code projects the states on free atoms' orbitals, made orthogonal by Löwdin's method, and our own script averages over energy, so counts and shares are approximate.", "A shell's centre is the mean energy of the middle 80% of its filled states, over all its element's atoms, and its marks are the means around their 10% and 90% points. Its count includes its share of the bonds, so a formally empty shell has one too.", "Energies are from the Fermi level, and states are counted down to −12 eV, or −17 for Hf 5d. A shell may have gaps between its marks, so its centre is a mean and needn't be a level. Weight in a distant band can pull a mark far out, and the centre too.", "Densities of states are of both spins, and are converged to about 5%, except beside narrow peaks and in dips. Those at the Fermi level are averaged over about 0.1 eV, so beside a steep edge they take in its tail.", "These states are calculated without spin–orbit coupling, which would split Hf 5d."], "caution": "Some of these results are doubtful; see the notes after them.", "structure": {"cell": {"a": 3.249, "b": 18.585, "c": 3.242}, "sites": [["Mg", "4i", 0, 0.1746, 0], ["Hf", "2a", 0, 0, 0], ["Pd", "4j", 0, 0.4148, 0.5]], "relaxed_in": "r²SCAN", "starting_structure": "a calculated one from the Alexandria database"}, "values": {"filled_shells": {"Hf 5d": {"electrons_per_atom": 3.0, "centre_eV": -3.11, "lower_mark_eV": -5.2, "upper_mark_eV": -0.5}, "Pd 4d": {"electrons_per_atom": 9.3, "centre_eV": -3.84, "lower_mark_eV": -5.0, "upper_mark_eV": -2.6}}, "states_at_the_fermi_level_per_eV_per_atom": 0.47, "mean_states_per_eV_per_atom_in_ranges_from_the_fermi_level": {"−1.5 to 0 eV": 0.44, "−0.3 to 0 eV": 0.45, "0 to 0.3 eV": 0.52, "0 to 1.5 eV": 0.58}, "shares_at_the_fermi_level_percent": {"Hf 5d": 33, "Pd 4d": 15, "the rest": 52}, "states_at_the_fermi_level_per_eV_per_atom_of_its_element": {"Hf 5d": 0.77, "Pd 4d": 0.18}}, "ground_state": {"method": "r²SCAN", "program": "our DFT code", "energy_above_hull_meV_per_atom": 90, "magnetic_order": "none"}, "notes_on_the_results": {"notes": ["Within 1.5 eV of the Fermi level the density of states, per eV and atom and averaged over about 0.1 eV, is highest (0.71) at +0.75 eV. Within 1.5 eV of the Fermi level it is lowest (0.32) at the lower end of that range.", "The rest of the states lies in shells that aren't named, such as most elements' outer s, or in no orbital, as between the atoms. At the Fermi level it is so large that the named shells are a poor description. Most metals' empty p shells aren't projected on, so their neighbours' counts and shares take in part of that weight."]}, "run_times": {"this_property": ["Our DFT code, r²SCAN single point with density of states (5 atoms, 11×11×11 k-mesh, 20×20×20 k-mesh for the density of states): 34 s on 16 vCPUs (Intel Xeon)."]}}